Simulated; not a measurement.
{"title": "Br* + H* → HBr(g), at two bonded surface atoms (C–Br and C–H) on otherwise H-covered diamond(110)", "sort": "recombinative desorption", "process": "epitaxy on diamond from the vapour, or its doping, pretreatment or contamination", "equation": "Br* + H* → HBr(g)", "surface": "H-covered diamond(110): unreconstructed. Each dangling bond bears H, except at the reacting site. The site is two bonded surface atoms (C and C), of which the first bears Br and the second H. In the equation, * marks a group on the surface.", "series": [{"series": "recombinative desorption, as the crystal changes (reaction: Br* + H* → HBr(g); face: (110); cover of the other sites: H; site: two bonded surface atoms)", "what_changes": "the crystal", "here": "diamond, at two bonded surface atoms (C–Br and C–H)"}, {"series": "recombinative desorption, as the reaction changes (crystal: diamond; face: (110); cover of the other sites: H; site: two bonded surface atoms)", "what_changes": "the reaction", "here": "Br* + H* → HBr(g), at two bonded surface atoms (C–Br and C–H)"}, {"series": "recombinative desorption, as the face changes (reaction: Br* + H* → HBr(g); crystal: diamond; cover of the other sites: H)", "what_changes": "the face", "here": "(110), at two bonded surface atoms (C–Br and C–H)"}], "method": {"slab": "The slab has 4 atomic layers, and was built at the bulk's r²SCAN+rVV10 lattice constants. Its lowest layer is held, as is the underside's ending of H. The top's reconstruction and cover were chosen, and weren't tested against others. For this record DFT relaxed all but the 48 held atoms of the slab's 144 (C₉₆H₄₇Br), in a periodic cell of 10.06 by 10.67 Å at 90° (1.07 nm²) that is 20 Å high.", "dft": "Plane-wave PAW DFT in our DFT code, with a cutoff of 510 eV (around which the plane waves fade out), a 2×2 mesh of k-points shifted from Γ by 0.5 and 0.5 of a step, Gaussian smearing of 0.02 eV and a dipole correction. Each gas is one molecule in a box, at the same cutoff. Structures were converged on r²SCAN+rVV10's own forces, to 0.03 eV/Å unless a doubt says otherwise, by our optimiser, in which a learned potential only chooses the next point. Each energy is then a single point with a search for lower electronic states, magnetic ones included. The values in HSE06-D3(BJ), rev-vdW-DF2, RPBE and ωB97M-V are such single points on r²SCAN+rVV10's structures, and not those methods' own minima or saddles. RPBE has no dispersion term, so can put a state that dispersion binds, as it does a large adsorbed molecule, far too high.", "search": "Paths were searched with the potential PET-MAD (PET-MAD-S 1.6, learned from r²SCAN without spin), with D3(BJ) added. From 3 choices of reacting atoms it relaxed 95 poses with the bonds half made, tried to climb from 4 of them to saddles, and drove the bonds from 26 other starts, and found 2 paths, repeats included. 2 of the lowest paths were then tried in DFT. The record gives one that runs downhill from the gas if there is one, and otherwise the lowest, preferring those without side reactions. Each saddle has a negative curvature in DFT, and was followed down on both sides. A lower path, or another reaction altogether, may exist.", "clusters": "A value “on a cluster” is the slab's in ωB97M-V, plus the named method's less ωB97M-V's on C6H13Br, which is cut from each structure around the reacting atoms, with H on its 10 cut bonds. A gas is its own cluster. Those runs are our DFT code's, all-electron and scalar-relativistic, with the functionals in x2c-TZVPPall with added diffuse functions, and with no counterpoise correction. CCSD(T) is on restricted Hartree–Fock orbitals, with a frozen core and frozen natural orbitals, in x2c-TZVPPall, and MP2 adds the step to x2c-QZVPPall with diffuse functions, without extrapolating. Whatever the cluster leaves out, such as most of a molecule's binding by dispersion, stays the hybrid's.", "zero_point_terms": "They are harmonic, from the vibrations of 10 atoms at and around the reacting bonds, with all the others held. Each is for r²SCAN+rVV10's own states, and needn't suit a method whose value is between others."}, "known_errors": ["This sort of step missed our check against measurements. Against 6 measured barriers to the desorption of H₂ from Si, Ge and diamond, and of HCl and HBr from Ge, with zero-point terms added and the lowest of our mechanisms for each, r²SCAN+rVV10 was off by 0.33 eV on average (15% of their mean size), and too high in 4. On the same structures the error was 0.34 eV (15%) in HSE06-D3(BJ), 0.43 eV (19%) in rev-vdW-DF2, 0.49 eV (21%) in RPBE. Of 8 differences over 0.3 eV between those cases, r²SCAN+rVV10 had the right sign in 8, and was off by 0.63 eV (39%) on average. Most of the references rest on desorption peaks with an assumed prefactor, and are uncertain by about 15%. The largest misses, on diamond, are each for one mechanism. ", "In 94 random steps of this kind, a second search with two to four times the tries found a path more than 0.1 eV lower, or one with no barrier, in 6, where barriers averaged 1.0 eV. Six slower ones hadn't ended, and neither search can find a mechanism that wasn't among its routes.", "On our structures, mostly of non-metals, VASP's single points repeated 133 of r²SCAN+rVV10's barriers to 0.008 eV on average (1% of their mean size), and 159 reaction energies to 0.012 eV (1%). A finer k-mesh moved such values by under 0.01 eV on average (under 1%), and by 0.17 eV at most.", "Energies are electronic ones, extrapolated to no smearing, with no zero-point, thermal or entropy terms and no spin–orbit coupling. They hold for this slab and coverage, and the slab's size wasn't varied for this case."], "doubts": ["Some of these results are doubtful; see the notes after them."], "reacting_bonds": {"site_and_mechanism": "the two groups join and leave", "bonds_to_form": ["Br144–H143"], "bonds_to_break": ["C6–H143"], "pairs_that_the_search_drew_together": ["C11–H143"], "bonds_free_to_break_or_stay": ["C11–Br144"]}, "outcome": "One saddle was found on the path. After that the atoms had to be dragged into the product's bonding, and fell out of it when they were let go, so the path's end is no minimum. The path's end lies 0.28 eV above the saddle, so the whole step needs more than its barrier. The path's largest rise is from the surface before the step to the products apart.", "values": [{"quantity": "barrier, for a part of the step", "definition": "The energy of the saddle less that of the surface before the step. The path itself starts 0.84 eV above the latter, and no barrier between those two was calculated.", "eV": {"r²SCAN+rVV10": 2.04, "CCSD(T) on a cluster": 2.14, "HSE06-D3(BJ)": 2.15, "rev-vdW-DF2": 1.92, "RPBE": 1.57, "ωB97M-V": 2.26}, "agreement": "The slab's 4 methods with dispersion span 0.34 eV, or 17% of r²SCAN+rVV10's value.", "zero_point_term_to_add_eV": {"r²SCAN+rVV10": -0.22}}, {"quantity": "largest rise", "definition": "Each method's own largest rise from one state to a later one, between the reactants and the products, among the states that it calculated. In r²SCAN+rVV10 it's from the surface before the step to the products apart.", "eV": {"r²SCAN+rVV10": 2.51, "CCSD(T) on a cluster": null, "HSE06-D3(BJ)": 2.65, "rev-vdW-DF2": 2.43, "RPBE": 1.75, "ωB97M-V": 2.71}, "agreement": "The slab's 4 methods with dispersion span 0.28 eV, or 11% of r²SCAN+rVV10's value.", "zero_point_term_to_add_eV": {"r²SCAN+rVV10": -0.23}}, {"quantity": "reaction energy", "definition": "The energy of the products apart less that of the surface before the step. It's negative where the step releases energy. The surface after is the lowest of 2 relaxed forms.", "eV": {"r²SCAN+rVV10": 2.51, "CCSD(T) on a cluster": null, "HSE06-D3(BJ)": 2.65, "rev-vdW-DF2": 2.43, "RPBE": 1.75, "ωB97M-V": 2.71}, "agreement": "The slab's 4 methods with dispersion agree on the sign, and span 0.28 eV, or 11% of r²SCAN+rVV10's value. RPBE, without dispersion, has the same sign as r²SCAN+rVV10.", "zero_point_term_to_add_eV": {"r²SCAN+rVV10": -0.23}}], "notes": ["Where two minima follow each other on the path, the saddle between them wasn't located. They can differ in conformation or in bonding.", "No rate is given, since the barrier or the vibrations that were calculated don't support one.", "CCSD(T) on a cluster gave no energy for the surface after the step. A closed shell or a doublet on the cluster can't stand for the slab's spin."], "states": {"about": "All of these are r²SCAN+rVV10's, unless a key names another method. An atom's number is its place in the cell, and a bonded neighbour is any atom within about 1.3 times the sum of the covalent radii, which at a saddle can be a mere contact. Energies count from the surface before the step, with any arriving gas far away. An imaginary wavenumber is from DFT's curvature along a direction that the optimiser's model gave, so its size is a lower limit. Stiff vibrations are the harmonic ones above 1300 cm⁻¹, of the atoms around the reacting bonds alone. Atoms' moments are Hirshfeld's. A slab's gap and edges are those of the whole thin slab at its k-points, surface states and underside included, so they aren't the material's own. Those points omit Γ, so they can overstate even the slab's gap, and serve only to compare states. Where a molecule has no bound empty level, its LUMO is a state of its box. The dipole is the whole cell's, and is positive where its positive end is on top.", "in_order": [{"state": "the surface before the step", "is": "a minimum", "energy_eV": 0.0, "lengths_Å": {"Br144–H143": 2.69, "C6–H143": 1.09, "C11–H143": 2.11, "C11–Br144": 2.21}, "stiff_vibrations_per_cm": [1311, 1349, 1361, 1381, 3064, 3098, 3099], "bonded_neighbours_Å": {"C6": "H143 1.09, C11 1.50, C10 1.52, C30 1.54", "C11": "C6 1.50, C7 1.50, C35 1.54, Br144 2.21", "H143": "C6 1.09", "Br144": "C11 2.21"}, "bader_charges_e": {"C6": 0.05, "C11": -0.02, "H143": -0.01, "Br144": -0.33}, "gap_eV": {"r²SCAN+rVV10": 2.55, "HSE06-D3(BJ)": 3.44}, "band_edges_from_the_vacuum_eV": {"r²SCAN+rVV10": {"highest_filled": -4.73, "lowest_empty": -2.17}, "HSE06-D3(BJ)": {"highest_filled": -5.2, "lowest_empty": -1.76}}, "dipole_e_Å": -0.45}, {"state": "the path's start", "is": "a minimum", "energy_eV": 0.84, "lengths_Å": {"Br144–H143": 2.27, "C6–H143": 1.11, "C11–H143": 2.1, "C11–Br144": 3.8}}, {"state": "the saddle", "is": "a saddle", "energy_eV": 2.04, "lengths_Å": {"Br144–H143": 1.48, "C6–H143": 2.08, "C11–H143": 2.09, "C11–Br144": 3.51}, "angles_deg": {"C6–H143–Br144": 161, "C11–Br144–H143": 12}, "imaginary_wavenumber_per_cm": 224, "stiff_vibrations_per_cm": [1310, 1338, 1395, 1968, 3056, 3057], "bonded_neighbours_Å": {"C6": "C11 1.40, C10 1.49, C30 1.51", "C11": "C6 1.40, C7 1.49, C35 1.51", "H143": "Br144 1.48", "Br144": "H143 1.48"}, "bader_charges_e": {"C6": -0.11, "C11": -0.1, "H143": 0.2, "Br144": -0.31}, "moments_muB": {"cell": 0.0, "C6": 0.29, "C11": -0.29}, "gap_eV": {"r²SCAN+rVV10": 2.1, "HSE06-D3(BJ)": 2.83}, "dipole_e_Å": -0.6}, {"state": "intermediate 1", "is": "a minimum", "energy_eV": 0.84, "lengths_Å": {"Br144–H143": 2.28, "C6–H143": 2.1, "C11–H143": 1.11, "C11–Br144": 3.34}}, {"state": "the path's end", "is": "no minimum, but the point to which the atoms were dragged", "energy_eV": 2.31, "lengths_Å": {"Br144–H143": 1.44, "C6–H143": 3.59, "C11–H143": 3.16, "C11–Br144": 4.59}}, {"state": "the surface after the step", "is": "a minimum", "stiff_vibrations_per_cm": [1325, 1381, 3054, 3054], "bonded_neighbours_Å": {"C6": "C11 1.41, C10 1.49, C30 1.51", "C11": "C6 1.41, C7 1.49, C35 1.51"}, "bader_charges_e": {"C6": -0.09, "C11": -0.09}, "moments_muB": {"cell": 0.0, "C6": 0.39, "C11": -0.39}, "gap_eV": {"r²SCAN+rVV10": 2.41, "HSE06-D3(BJ)": 3.13}, "band_edges_from_the_vacuum_eV": {"r²SCAN+rVV10": {"highest_filled": -3.79, "lowest_empty": -1.38}, "HSE06-D3(BJ)": {"highest_filled": -4.22, "lowest_empty": -1.09}}, "dipole_e_Å": -0.17}, {"state": "the leaving gas", "is": "a molecule of HBr", "lengths_Å": {"Br144–H143": 1.42}, "stiff_vibrations_per_cm": [2637], "bonded_neighbours_Å": {"H143": "Br144 1.42", "Br144": "H143 1.42"}, "bader_charges_e": {"H143": 0.13, "Br144": -0.13}, "homo_lumo_gap_eV": {"r²SCAN+rVV10": 6.8, "HSE06-D3(BJ)": 7.31}}]}, "structures": {"about": "Positions in Å of the reacting groups and the atoms that hold them, with the vacuum along +z. The slab is periodic in its plane, so two bonded atoms may be printed a cell apart. The minima and saddles are r²SCAN+rVV10's.", "the path's start": "C6 3.79 2.73 10.65; C7 6.27 2.72 10.65; C10 2.52 3.55 10.62; C11 5.02 3.43 10.41; C30 3.78 1.76 9.36; C35 5.03 4.48 9.39; H143 3.87 2.14 11.58; Br144 4.44 1.68 13.73", "the saddle": "C6 3.79 2.77 10.50; C7 6.28 2.68 10.60; C10 2.53 3.55 10.60; C11 5.01 3.46 10.50; C30 3.78 1.73 9.40; C35 5.03 4.49 9.40; H143 4.40 3.11 12.47; Br144 4.40 3.12 13.94", "the surface after the step": "C6 3.79 2.76 10.52; C7 6.28 2.68 10.61; C10 2.53 3.54 10.60; C11 5.01 3.47 10.52; C30 3.78 1.74 9.40; C35 5.03 4.48 9.40"}, "notes_on_the_results": {"doubts": ["As relaxed, the path's start differs from the surface as it was built and described: it has lost 1 C–Br bond.", "The path's start lies 0.84 eV above the surface before the step. No path up to it was converged, so a higher saddle may lie there.", "Another proposed path, which might be lower, came to nothing in DFT. It reacted in another way first.", "At the saddle none of the step's own bonds is clearly forming or breaking: each is either well beyond a bond's length or little changed by the unstable mode, in which H143 moves most. So it's either a very loose saddle or that of another motion on the way, such as a group's turning. Values that rest on it are this path's, and a better path may lie lower."]}, "run_times": ["relaxations with the learned potential PET-MAD and D3(BJ) (144 atoms): 59 s on 8 vCPUs (AMD EPYC).", "search for the step's paths with the learned potential PET-MAD and D3(BJ) (144 atoms): 5,632 s on 16 vCPUs (AMD EPYC).", "r²SCAN+rVV10 relaxation in our DFT code, with the learned potential PET-MAD choosing the steps, 4 runs (142 to 144 atoms): 38 to 145 s each on 16 vCPUs (AMD EPYC, Intel Xeon).", "r²SCAN+rVV10 single point in our DFT code, with a search for lower electronic states, 9 runs (142 to 144 atoms): 88 to 315 s each on 16 vCPUs (AMD EPYC, Intel Xeon, Intel Xeon 6975P-C, Intel Xeon Platinum 8488C).", "r²SCAN+rVV10 search for saddles and their ends in our DFT code, with the learned potential PET-MAD choosing the steps (144 atoms): 7,882 s on 16 vCPUs (Intel Xeon).", "r²SCAN+rVV10 relaxation of a molecule in our DFT code, with the learned potential PET-MAD choosing the steps (2 atoms): 36 s on 8 vCPUs (Intel Xeon).", "r²SCAN+rVV10 single point of a molecule in our DFT code, with a search for lower electronic states (2 atoms): 18 s on 8 vCPUs (AMD EPYC 9755).", "rev-vdW-DF2 single point of a molecule in our DFT code, with a search for lower electronic states (2 atoms): 9 s on 8 vCPUs (AMD EPYC).", "RPBE single point of a molecule in our DFT code, with a search for lower electronic states (2 atoms): 22 s on 8 vCPUs (Intel Xeon).", "HSE06-D3(BJ) single point of a molecule in our DFT code, with a search for lower electronic states (2 atoms): 34 s on 8 vCPUs (Intel Xeon).", "ωB97M-V single point of a molecule in our DFT code, with a search for lower electronic states (2 atoms): 78 s on 8 vCPUs (Intel Xeon).", "rev-vdW-DF2 single point in our DFT code, with a search for lower electronic states (144 atoms): 66 s on 16 vCPUs (AMD EPYC 9755).", "RPBE single point in our DFT code, with a search for lower electronic states (144 atoms): 53 s on 16 vCPUs (Intel Xeon 6975P-C).", "HSE06-D3(BJ) single point in our DFT code, with a search for lower electronic states (144 atoms): 16 s on one H100.", "ωB97M-V single point in our DFT code, with a search for lower electronic states (144 atoms): 32 s on one H100.", "rev-vdW-DF2 single points on 2 structures in our DFT code, with a search for lower electronic states (144 atoms): 240 s on 16 vCPUs (Intel Xeon 6975P-C).", "RPBE single points on 2 structures in our DFT code, with a search for lower electronic states (144 atoms): 242 s on 16 vCPUs (Intel Xeon 6975P-C).", "HSE06-D3(BJ) single points on 2 structures in our DFT code, with a search for lower electronic states (144 atoms): 37 s on one H100.", "ωB97M-V single points on 2 structures in our DFT code, with a search for lower electronic states (144 atoms): 90 s on one H100.", "r²SCAN+rVV10 force constants by finite differences in our DFT code, 3 runs (142 to 144 atoms): 910 to 1,713 s each on 16 vCPUs (AMD EPYC, Intel Xeon 6975P-C, Intel Xeon Platinum 8488C).", "r²SCAN+rVV10 force constants by finite differences in our DFT code (2 atoms): 60 s on 8 vCPUs (Intel Xeon).", "single points of a molecule or a capped cluster in HSE06-D3(BJ), ωB97M-V, r²SCAN+rVV10, in a triple-zeta basis, in our DFT code, 3 runs (2 to 20 atoms): 4 to 14 s each on 8 vCPUs (AMD EPYC, AMD EPYC 9755).", "CCSD(T) of a molecule or a capped cluster in a triple-zeta basis, with MP2 in a quadruple-zeta one, in our DFT code, 2 runs (20 atoms): 141 to 377 s each on 16 vCPUs (AMD EPYC, Intel Xeon).", "CCSD(T) of a molecule or a capped cluster in a triple-zeta basis, with MP2 in a quadruple-zeta one, in our DFT code (2 atoms): 4 s on 8 vCPUs (AMD EPYC)."]}